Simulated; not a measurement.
{"material": "amorphous Si₀.₇Al₀.₃O₁.₅₉N₀.₁₈ on monolayer MoS₂", "family": "amorphous insulators on monolayer channels", "design": {"channel": "MoS2", "host": "Si", "guest": "Al", "share": 0.3, "nitrogen": 0.1}, "what": "one periodic stack of amorphous Si₀.₇Al₀.₃O₁.₅₉N₀.₁₈ and monolayer MoS₂, with two interfaces", "formula": "Al14Mo12H8N8O79S24Si33", "method": "A stack is periodic, with one perfect trigonal prismatic sheet of 12 formula units between the two faces of a film of the insulator. The film was melted and quenched alone by the learned potential PET-MAD, with every mass set to 25 u, and four hydrogens on each face, which extra anions balance (two H₂O in an oxide). Restraints kept it within 21 Å, the anions apart, and each hydrogen on an anion near its face. That potential, with D3's dispersion, laid the sheet on the film and set the stack's height. Then r²SCAN+rVV10 relaxed its atoms for up to about eight steps at Γ, and r²SCAN at one other k-point lined up the sheet and the film's middle by the potentials at their atoms. The insulator's edges are medians over 6 cells of the glass alone, which PET-MAD quenched and r²SCAN relaxed. They are from PBE0 with 1/ε∞ of exact exchange, in one snapshot of PET-MAD's zero-point and 300 K vibrations. The sheet is cut from the 2H crystal, as r²SCAN+rVV10 relaxes that. Its edges are the free sheet's in HSE06, each moved as spin–orbit coupling moves r²SCAN's. The code is our DFT code, but for the crystal, the spin–orbit shifts and the glass's ε∞, which are VASP's.", "check_against_measurements": {"summary": "This method failed its check, against 20 barriers for holes by photoemission on MoS₂ and WS₂ of one or more layers. A change of insulator was 1.31 eV off (root mean square), where 0.5 was allowed and predicting no change gives 1.28. The values were 1.0 eV off, and the worst, one each of TiO₂ and ZnO, 2.5 eV. Three changes of channel on silica were 0.95 eV off, against 0.57. Six conduction edges by internal photoemission were from 0.4 eV too low to 1.4 eV too high. These figures are from before hydrogen was tethered to the anions in the melt. The channel's gap, which the barrier for electrons subtracts, is unchecked, as are the density, the permittivity and the bonds.", "properties": {}}, "caveats": ["The barriers rest on the dipoles of the film's faces, which the potential and the assumed amount of hydrogen set, and the standard errors leave that out. The potential feels no long-range field, and nothing keeps a film unpolarised. So a stack's barriers are for the film's middle, between faces whose own can differ by 2 eV. An insulator that is grown on a sheet may meet it quite differently, and its screening of the sheet's gap isn't included.", "A stack has a gap if r²SCAN gives it over 0.3 eV at its one k-point. The others are averaged in, and the mean is unsound if they are the majority.", "By our own rule, a cell is partly crystallised if its cations' strongest Bragg peak is over half a perfect crystal's. Glassy ones have 0.15 to 0.4 of it, and some lie between.", "The hybrid's gaps of these glasses can miss those of real films by about 2 eV either way. Silica's is 9.9 eV against a measured 8.9 (Afanas'ev and Stesmans, 2000).", "The quick quench leaves defects in some films, such as molecules of water, or silicon with under four anions."], "against_photoemission": "This very pair wasn't compared. In the check's SiO₂ on monolayer MoS₂, the insulator's conduction edge over the channel's valence edge is 1.41 eV above one group's measured value. In the check's SiO₂ on multilayer MoS₂, the insulator's conduction edge over the channel's valence edge is 0.97 eV above one group's measured value. Nitrogen moves the valence edge, and this design may miss by another amount.", "this_stack": {"electron_barrier_ev": 1.915, "hole_barrier_ev": 4.079, "r2scan_gap_at_one_k_point_ev": 2.131}, "mean_of_all_stacks": {"electron_barrier_ev": 2.873, "hole_barrier_ev": 3.122, "percent_with_a_gap": 93.75}, "partly_crystallised": false, "strongest_bragg_peak_of_the_cations": 0.212, "closest_pair_across_without_hydrogen": {"atoms": "S–O", "angstrom": 2.9}, "hydrogens_on_no_anion": 0, "oxygens_with_two_or_more_hydrogens": 0, "silicons_with_under_four_anions": 1, "quench_ps": 14.4, "structure_from_learned_potential": {"lattice_angstrom": [[11.0, 0.0, 0.0], [-5.5, 9.526, 0.0], [0.0, 0.0, 27.516]], "sites_fractional": [["Mo", 0.1826, 0.6691, 0.0598], ["S", 0.847, 0.3346, 0.0037], ["S", 0.8479, 0.3338, 0.1165], ["Mo", 0.3486, 0.001, 0.0605], ["S", 0.0142, 0.6672, 0.0042], ["S", 0.0159, 0.6685, 0.1167], ["Mo", 0.1814, 0.167, 0.0599], ["S", 0.8475, 0.8333, 0.0038], ["S", 0.8487, 0.8356, 0.1171], ["Mo", 0.3489, 0.5025, 0.06], ["S", 0.0145, 0.1668, 0.0031], ["S", 0.0144, 0.1665, 0.1154], ["Mo", 0.5151, 0.8355, 0.061], ["S", 0.1826, 0.5024, 0.0032], ["S", 0.182, 0.5029, 0.1154], ["Mo", 0.5155, 0.334, 0.061], ["S", 0.1819, 0.0005, 0.0037], ["S", 0.1819, 0.0018, 0.1169], ["Mo", 0.6818, 0.668, 0.061], ["S", 0.349, 0.3346, 0.0042], ["S", 0.3473, 0.335, 0.1168], ["Mo", 0.8474, 0.0002, 0.0599], ["S", 0.5161, 0.671, 0.0046], ["S", 0.5142, 0.668, 0.1174], ["Mo", 0.6815, 0.1672, 0.0603], ["S", 0.3497, 0.8357, 0.004], ["S", 0.3475, 0.8347, 0.1171], ["Mo", 0.8482, 0.5006, 0.0608], ["S", 0.5151, 0.1679, 0.0041], ["S", 0.5154, 0.1669, 0.117], ["Mo", 0.0148, 0.8346, 0.0604], ["S", 0.6826, 0.501, 0.005], ["S", 0.6818, 0.5011, 0.1176], ["Mo", 0.0145, 0.3344, 0.0595], ["S", 0.6808, 0.0007, 0.004], ["S", 0.6829, 0.0021, 0.1172], ["O", 0.6506, 0.6637, 0.4233], ["Si", 0.5708, 0.4218, 0.5288], ["O", 0.4008, 0.3428, 0.5311], ["O", 0.1535, 0.0913, 0.7751], ["Si", 0.3035, 0.1776, 0.7474], ["Al", 0.6251, 0.0138, 0.656], ["Si", 0.8145, 0.4554, 0.2787], ["O", 0.493, 0.3652, 0.66], ["O", 0.0304, 0.343, 0.2905], ["Al", 0.0194, 0.416, 0.3508], ["O", 0.1893, 0.06, 0.5233], ["Si", 0.3534, 0.5584, 0.623], ["Si", 0.9657, 0.7659, 0.4468], ["O", 0.2756, 0.1655, 0.6008], ["N", 0.8691, 0.0655, 0.519], ["O", 0.4948, 0.507, 0.248], ["N", 0.9415, 0.6978, 0.7132], ["Al", 0.069, 0.4856, 0.4729], ["O", 0.9307, 0.0553, 0.8202], ["Si", 0.7878, 0.0266, 0.5755], ["Si", 0.8276, 0.7169, 0.7503], ["O", 0.1111, 0.6009, 0.7374], ["O", 0.9554, 0.5314, 0.8316], ["O", 0.9005, 0.3186, 0.759], ["O", 0.0389, 0.1291, 0.4384], ["O", 0.0498, 0.109, 0.3296], ["Si", 0.237, 0.8271, 0.4921], ["O", 0.1461, 0.2749, 0.5423], ["O", 0.2144, 0.861, 0.7059], ["O", 0.6418, 0.0111, 0.5922], ["O", 0.2834, 0.6041, 0.5818], ["O", 0.6982, 0.0073, 0.2827], ["O", 0.8893, 0.2207, 0.3729], ["O", 0.9675, 0.4814, 0.4192], ["O", 0.8854, 0.8609, 0.4629], ["O", 0.5979, 0.5868, 0.3342], ["Al", 0.0398, 0.1888, 0.3801], ["O", 0.552, 0.5293, 0.8249], ["Si", 0.4321, 0.9827, 0.409], ["O", 0.611, 0.583, 0.5206], ["O", 0.2216, 0.4831, 0.4588], ["Si", 0.251, 0.2161, 0.5434], ["O", 0.5343, 0.5257, 0.9181], ["O", 0.1728, 0.475, 0.8138], ["N", 0.5758, 0.014, 0.3749], ["N", 0.717, 0.7766, 0.2564], ["Si", 0.2906, 0.7162, 0.3534], ["Si", 0.0957, 0.7431, 0.7407], ["N", 0.442, 0.6163, 0.756], ["O", 0.2337, 0.5689, 0.2377], ["O", 0.7662, 0.0028, 0.4289], ["Si", 0.7373, 0.1162, 0.4006], ["O", 0.2456, 0.8608, 0.5528], ["O", 0.2379, 0.2858, 0.2524], ["Si", 0.9855, 0.0447, 0.7667], ["Si", 0.9738, 0.6836, 0.8333], ["Si", 0.5212, 0.2127, 0.2686], ["N", 0.9581, 0.5093, 0.2427], ["Al", 0.3409, 0.5961, 0.812], ["Si", 0.0686, 0.4441, 0.2422], ["O", 0.0418, 0.3327, 0.1988], ["O", 0.1494, 0.6545, 0.5059], ["Al", 0.0223, 0.4596, 0.7909], ["Si", 0.5176, 0.5146, 0.7672], ["O", 0.9307, 0.0635, 0.2388], ["O", 0.0463, 0.8718, 0.6132], ["Si", 0.9143, 0.2445, 0.7105], ["O", 0.9151, 0.1799, 0.5959], ["Al", 0.1836, 0.9752, 0.578], ["O", 0.9767, 0.3637, 0.5177], ["O", 0.0254, 0.3716, 0.6747], ["O", 0.5256, 0.6128, 0.6169], ["Al", 0.1164, 0.548, 0.6767], ["O", 0.7652, 0.1447, 0.6857], ["Si", 0.9838, 0.2349, 0.5418], ["Si", 0.6738, 0.7664, 0.6358], ["O", 0.9845, 0.7504, 0.8868], ["O", 0.4417, 0.6684, 0.8625], ["Si", 0.3296, 0.2771, 0.648], ["O", 0.4573, 0.2892, 0.3045], ["Si", 0.6036, 0.2805, 0.4346], ["O", 0.6934, 0.2945, 0.2703], ["O", 0.6655, 0.5948, 0.7364], ["O", 0.4666, 0.0517, 0.2782], ["O", 0.9302, 0.6928, 0.3928], ["Al", 0.1747, 0.6747, 0.5733], ["Si", 0.5808, 0.5294, 0.3886], ["O", 0.4123, 0.344, 0.7602], ["Si", 0.4598, 0.7359, 0.7142], ["O", 0.1396, 0.5982, 0.3379], ["Al", 0.0679, 0.1922, 0.2753], ["O", 0.2841, 0.3922, 0.6316], ["O", 0.1556, 0.3765, 0.3754], ["O", 0.453, 0.1404, 0.4197], ["O", 0.7752, 0.8793, 0.5961], ["O", 0.3616, 0.6465, 0.3865], ["O", 0.7163, 0.2252, 0.4356], ["Al", 0.6168, 0.5013, 0.6269], ["Al", 0.7286, 0.6791, 0.4776], ["O", 0.7548, 0.5584, 0.2715], ["O", 0.3023, 0.8586, 0.377], ["O", 0.3991, 0.7844, 0.3046], ["N", 0.6011, 0.8274, 0.6761], ["O", 0.3197, 0.6285, 0.6724], ["O", 0.389, 0.09, 0.7499], ["N", 0.6724, 0.4339, 0.3995], ["O", 0.7602, 0.6725, 0.6416], ["Si", 0.5625, 0.6283, 0.8714], ["Si", 0.8933, 0.0187, 0.4631], ["Si", 0.855, 0.5194, 0.3912], ["O", 0.0709, 0.6373, 0.6284], ["Si", 0.3816, 0.963, 0.7168], ["O", 0.4682, 0.0127, 0.6675], ["Al", 0.5434, 0.9718, 0.3094], ["Al", 0.9594, 0.7267, 0.648], ["O", 0.8662, 0.6387, 0.4821], ["O", 0.2501, 0.1747, 0.6918], ["O", 0.6473, 0.4235, 0.5787], ["O", 0.4229, 0.8479, 0.7409], ["Si", 0.643, 0.616, 0.2768], ["O", 0.4584, 0.2532, 0.2201], ["O", 0.386, 0.9038, 0.4646], ["O", 0.8441, 0.688, 0.807], ["O", 0.1293, 0.8519, 0.4594], ["Si", 0.2945, 0.4872, 0.4082], ["O", 0.1096, 0.7859, 0.7975], ["O", 0.5997, 0.333, 0.4888], ["O", 0.8715, 0.4593, 0.3366], ["O", 0.7101, 0.773, 0.879], ["Si", 0.7854, 0.9418, 0.2602], ["O", 0.9852, 0.1493, 0.726], ["O", 0.413, 0.4395, 0.4044], ["O", 0.8759, 0.8833, 0.7464], ["Si", 0.4005, 0.3372, 0.2557], ["H", 0.297, 0.5348, 0.2292], ["H", 0.9762, 0.5885, 0.2197], ["H", 0.3586, 0.7279, 0.2751], ["H", 0.9547, 0.2441, 0.1995], ["H", 0.0097, 0.712, 0.9139], ["H", 0.7932, 0.7664, 0.885], ["H", 0.4791, 0.4272, 0.9112], ["H", 0.8442, 0.977, 0.8317]]}, "structure_after_r2scan": {"lattice_angstrom": [[11.0, 0.0, 0.0], [-5.5, 9.526, 0.0], [0.0, 0.0, 27.516]], "sites_fractional": [["Mo", 0.2144, 0.6849, 0.0579], ["S", 0.8799, 0.3514, 0.0012], ["S", 0.8799, 0.3508, 0.1143], ["Mo", 0.3802, 0.0179, 0.0586], ["S", 0.0467, 0.6847, 0.0015], ["S", 0.0474, 0.6847, 0.1149], ["Mo", 0.2135, 0.1839, 0.0582], ["S", 0.8795, 0.8501, 0.0014], ["S", 0.8805, 0.8518, 0.1152], ["Mo", 0.3809, 0.5186, 0.0581], ["S", 0.047, 0.1839, 0.001], ["S", 0.0466, 0.1832, 0.1139], ["Mo", 0.547, 0.8519, 0.0591], ["S", 0.2146, 0.5184, 0.001], ["S", 0.2139, 0.5182, 0.1142], ["Mo", 0.5473, 0.3512, 0.0587], ["S", 0.2138, 0.0174, 0.0015], ["S", 0.2133, 0.018, 0.1153], ["Mo", 0.7136, 0.6846, 0.0587], ["S", 0.3802, 0.3504, 0.002], ["S", 0.3797, 0.3514, 0.1151], ["Mo", 0.88, 0.0172, 0.0579], ["S", 0.5478, 0.6874, 0.0024], ["S", 0.5466, 0.6843, 0.1156], ["Mo", 0.7135, 0.1845, 0.058], ["S", 0.3814, 0.8521, 0.0017], ["S", 0.3795, 0.8509, 0.1154], ["Mo", 0.8799, 0.5177, 0.0583], ["S", 0.5465, 0.1846, 0.0016], ["S", 0.5476, 0.1843, 0.1152], ["Mo", 0.0468, 0.8516, 0.0583], ["S", 0.714, 0.5179, 0.0021], ["S", 0.7139, 0.5178, 0.1157], ["Mo", 0.0472, 0.3512, 0.0576], ["S", 0.7127, 0.0171, 0.0015], ["S", 0.7149, 0.019, 0.1153], ["O", 0.6422, 0.656, 0.4272], ["Si", 0.5627, 0.4144, 0.5307], ["O", 0.3922, 0.3365, 0.5306], ["O", 0.1379, 0.0836, 0.7752], ["Si", 0.2873, 0.1696, 0.7472], ["Al", 0.6126, 0.0095, 0.6557], ["Si", 0.8109, 0.4537, 0.2794], ["O", 0.4773, 0.3596, 0.6615], ["O", 0.0263, 0.3419, 0.2913], ["Al", 0.0138, 0.4133, 0.3515], ["O", 0.1797, 0.0541, 0.5231], ["Si", 0.3404, 0.5518, 0.623], ["Si", 0.9587, 0.7623, 0.448], ["O", 0.2651, 0.16, 0.6008], ["N", 0.8593, 0.0614, 0.5191], ["O", 0.4919, 0.5053, 0.2511], ["N", 0.9282, 0.6897, 0.712], ["Al", 0.0627, 0.4812, 0.4735], ["O", 0.9139, 0.048, 0.8202], ["Si", 0.7774, 0.0219, 0.5754], ["Si", 0.8135, 0.7061, 0.7496], ["O", 0.099, 0.5947, 0.7375], ["O", 0.9532, 0.5286, 0.8326], ["O", 0.8893, 0.3129, 0.7598], ["O", 0.032, 0.1274, 0.4396], ["O", 0.0423, 0.1058, 0.3307], ["Si", 0.2302, 0.8234, 0.4926], ["O", 0.1367, 0.2687, 0.5424], ["O", 0.2008, 0.8531, 0.7046], ["O", 0.6322, 0.0089, 0.592], ["O", 0.2735, 0.5999, 0.5814], ["O", 0.6968, 0.0047, 0.2866], ["O", 0.8832, 0.2184, 0.3738], ["O", 0.961, 0.4769, 0.4202], ["O", 0.8791, 0.8576, 0.4635], ["O", 0.5992, 0.5904, 0.3368], ["Al", 0.0333, 0.186, 0.3811], ["O", 0.5368, 0.5227, 0.8234], ["Si", 0.4258, 0.9799, 0.4101], ["O", 0.6066, 0.5777, 0.5245], ["O", 0.2157, 0.4786, 0.4601], ["Si", 0.2421, 0.2104, 0.5432], ["O", 0.5489, 0.5341, 0.9166], ["O", 0.1646, 0.4651, 0.8125], ["N", 0.5689, 0.0111, 0.3759], ["N", 0.7144, 0.7753, 0.2573], ["Si", 0.285, 0.7136, 0.3547], ["Si", 0.0823, 0.7361, 0.74], ["N", 0.4297, 0.6099, 0.7551], ["O", 0.2328, 0.571, 0.2405], ["O", 0.7602, 0.9984, 0.4285], ["Si", 0.7308, 0.1128, 0.4011], ["O", 0.2371, 0.8562, 0.5534], ["O", 0.2355, 0.2839, 0.2556], ["Si", 0.9693, 0.0351, 0.7672], ["Si", 0.9622, 0.6766, 0.8328], ["Si", 0.5185, 0.2104, 0.2695], ["N", 0.9559, 0.5088, 0.244], ["Al", 0.3323, 0.5877, 0.8124], ["Si", 0.0674, 0.4449, 0.2432], ["O", 0.0497, 0.3386, 0.1995], ["O", 0.1416, 0.6507, 0.506], ["Al", 0.0143, 0.4538, 0.7911], ["Si", 0.5037, 0.5067, 0.7658], ["O", 0.9266, 0.0628, 0.2401], ["O", 0.0327, 0.8626, 0.6113], ["Si", 0.9008, 0.2376, 0.7112], ["O", 0.9058, 0.1739, 0.5963], ["Al", 0.1732, 0.9697, 0.5779], ["O", 0.9699, 0.3609, 0.5189], ["O", 0.0139, 0.364, 0.6756], ["O", 0.5122, 0.6053, 0.6179], ["Al", 0.1041, 0.5405, 0.6771], ["O", 0.751, 0.1412, 0.6861], ["Si", 0.9748, 0.2301, 0.5423], ["Si", 0.6608, 0.7602, 0.6355], ["O", 0.9686, 0.7471, 0.885], ["O", 0.4343, 0.6639, 0.8623], ["Si", 0.3147, 0.2704, 0.6483], ["O", 0.4563, 0.2869, 0.3064], ["Si", 0.598, 0.2764, 0.4358], ["O", 0.6906, 0.2926, 0.2706], ["O", 0.6512, 0.5854, 0.7345], ["O", 0.4636, 0.0493, 0.2791], ["O", 0.9213, 0.6871, 0.3945], ["Al", 0.1635, 0.6689, 0.5734], ["Si", 0.5757, 0.5263, 0.3904], ["O", 0.396, 0.3361, 0.7598], ["Si", 0.4473, 0.7306, 0.7139], ["O", 0.1337, 0.5956, 0.3395], ["Al", 0.0636, 0.1909, 0.2764], ["O", 0.2696, 0.3853, 0.6313], ["O", 0.1493, 0.3736, 0.3764], ["O", 0.4462, 0.1369, 0.4215], ["O", 0.761, 0.8722, 0.5953], ["O", 0.356, 0.644, 0.3881], ["O", 0.7103, 0.2204, 0.437], ["Al", 0.604, 0.4938, 0.6285], ["Al", 0.7226, 0.6743, 0.4811], ["O", 0.7521, 0.5578, 0.2742], ["O", 0.296, 0.8554, 0.3784], ["O", 0.3932, 0.7814, 0.3061], ["N", 0.5883, 0.8223, 0.6755], ["O", 0.3063, 0.6219, 0.6722], ["O", 0.3728, 0.082, 0.7491], ["N", 0.6664, 0.4293, 0.4007], ["O", 0.7478, 0.667, 0.641], ["Si", 0.5586, 0.6278, 0.8697], ["Si", 0.886, 0.0148, 0.4634], ["Si", 0.8483, 0.5141, 0.3921], ["O", 0.0586, 0.6287, 0.6281], ["Si", 0.3676, 0.9559, 0.7161], ["O", 0.4546, 0.0066, 0.6669], ["Al", 0.5382, 0.9679, 0.3104], ["Al", 0.9467, 0.7192, 0.6469], ["O", 0.863, 0.6383, 0.4852], ["O", 0.2331, 0.1665, 0.6916], ["O", 0.6321, 0.4103, 0.5815], ["O", 0.4094, 0.842, 0.7403], ["Si", 0.6407, 0.6157, 0.2789], ["O", 0.4548, 0.252, 0.2217], ["O", 0.3804, 0.901, 0.4659], ["O", 0.8281, 0.6693, 0.8054], ["O", 0.1232, 0.8482, 0.4596], ["Si", 0.2885, 0.4839, 0.4092], ["O", 0.095, 0.7818, 0.7963], ["O", 0.5957, 0.3303, 0.4901], ["O", 0.8659, 0.4548, 0.3376], ["O", 0.7065, 0.7748, 0.8728], ["Si", 0.7829, 0.9405, 0.2621], ["O", 0.9669, 0.1378, 0.7262], ["O", 0.4066, 0.4358, 0.4048], ["O", 0.8616, 0.8727, 0.7475], ["Si", 0.398, 0.3354, 0.2579], ["H", 0.295, 0.5385, 0.229], ["H", 0.9748, 0.5891, 0.2214], ["H", 0.3526, 0.724, 0.2766], ["H", 0.9612, 0.2524, 0.1961], ["H", 0.006, 0.725, 0.9132], ["H", 0.787, 0.768, 0.8834], ["H", 0.4869, 0.4344, 0.9143], ["H", 0.8332, 0.9675, 0.8341]]}, "definitions": "The barrier for holes is the channel's valence edge less the insulator's, and that for electrons is the insulator's conduction edge less the channel's. By our own rule, the glass's valence edge passes over one filled level for every 20 anions, which in oxides usually puts it 0.2 to 0.7 eV under the highest, and with nitrogen can put it further. Its conduction edge passes over up to as many empty levels that are spread over fewer than ten atoms.", "run_times": ["r²SCAN and HSE06 on the channel in our DFT code, 2 runs (3 to 12 atoms): 8 to 30 s each on 16 vCPUs (AMD EPYC, Intel Xeon).", "melt, quench and vibrations of the glass with PET-MAD, 6 runs (119 atoms): 1,341 to 2,160 s each on 4 vCPUs (AMD EPYC, Intel Xeon).", "r²SCAN relaxation of the glass in our DFT code, 6 runs (119 atoms): 107 to 405 s each on 16 vCPUs (AMD EPYC, Intel Xeon).", "levels of the glass in our DFT code, once with HSE06 and twice with dielectric-dependent PBE0, 6 runs (119 atoms): 224 to 442 s each on 16 vCPUs (AMD EPYC, Intel Xeon).", "melt and quench of the film with PET-MAD, 16 runs (142 atoms): 2,195 to 3,516 s each on 4 vCPUs (AMD EPYC).", "relaxation of the sheet on the film with PET-MAD and D3, 16 runs (178 atoms): 545 to 875 s each on 4 vCPUs (AMD EPYC).", "r²SCAN+rVV10 relaxation of the stack in our DFT code, 16 runs (178 atoms): 58 to 179 s each on 16 vCPUs (AMD EPYC, Intel Xeon)."]}